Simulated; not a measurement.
{"material": "amorphous Ge₂₆Se₄₀Te₃₄", "family": "selector and phase-change alloys", "design": {"base": "Te", "second": "Se", "second_percent": 40, "third": "Ge", "third_percent": 26, "fourth": null, "fourth_percent": 0}, "nominal_atomic_percent": {"Ge": 26.0, "Se": 40.0, "Te": 34.0}, "method": "One cell of this glass, which learned potentials quenched from the melt and DFT then relaxed. One cell's values scatter about the glass's. The melts were cooled under a load, which was chosen to bring six trial glasses near their measured densities. So fast a quench leaves more disorder than a real glass has, and the composition may really crystallise or unmix. VASP then calculated the cells in r²SCAN+rVV10 at one k-point, without spin. A cell counts as relaxed if no force is over 0.15 eV/Å. A learned potential proposes how the ions follow a strain or a field, and directions in which it slides are pinned. That can leave one cell's modulus a fifth too high. The moduli are Voigt's averages, an upper bound. Neighbours are counted within 0.4 Å of the sum of their covalent radii but not across four-membered rings, and their means are over the atoms. The mean bond length averages each kind of bond's median. The formation energy is from the elements' crystals and molecules, whose runs had their own cutoff and k-meshes, with no correction. The electrons' responses are plain r²SCAN's. The spectrum is of independent electrons on a finer mesh, with the empty bands raised by HSE06's shift. Tauc's line is fitted where α is 100,000 to 400,000 per cm. The index is at 1550 nm, from that spectrum alone. The index leaves out the defects' absorption, below the Tauc gap or under 0.25 eV in r²SCAN. A nearly gapless cell's index can be a fifth from the others'.", "check_against_measurements": {"summary": "Against measurements on chalcogenide films and glasses, this method's mean error, and its root-mean-square error in a change, were: density 3% low and 4% (32 cases, and 1 with no value); Young's modulus 14% low and 20% (32 cases); index 7% high and 11% (18 cases); dielectric constant κ 4% high and 24% (8 cases, and 2 with no value); Tauc gap 22% low and 29% (27 cases). Over amorphous materials of all sorts, they were 1% high and 2% for 50 bond lengths, and 1% high and 13% for 53 coordination numbers. Between like materials the Tauc gap did no better than predicting no change. There were too few cases to judge dielectric constant κ. No formation energy or thermal conductivity was compared.", "properties": {"density": {"bar": "met", "least_change_taken_as_resolved": "10%"}, "Young's modulus": {"bar": "missed, with an error in a change of 20%, against a bar of 13% and 44% for predicting no change", "least_change_taken_as_resolved": "22%"}, "refractive index": {"bar": "missed, with an error in a change of 11%, against a bar of 3.5% and 22% for predicting no change", "least_change_taken_as_resolved": "13%"}, "mean bond length": {"bar": "missed, with an error in a change of 2.7% among films, against a bar of 2% and 22% for predicting no change", "least_change_taken_as_resolved": "4%"}, "mean coordination number": {"bar": "missed, with an error in a change of 13% (15% among films), against a bar of 10% and 69% for predicting no change", "least_change_taken_as_resolved": "17%"}}, "failed": {"Tauc gap, between like materials": "an error in a change of 29%, against a bar of 9% and 24% for predicting no change"}}, "atoms_in_the_cell": {"Ge": 26, "Se": 40, "Te": 34}, "density_g_per_cm3": 4.854, "youngs_modulus_gpa": 21.13, "mean_coordination": 2.54, "mean_bond_length_angstrom": 2.515, "formation_energy_ev_per_atom": -0.079, "refractive_index": 3.227, "tauc_gap_ev": 0.976, "bulk_modulus_gpa": 16.059, "shear_modulus_gpa": 8.249, "hse06_gap_between_levels_at_gamma_ev": 0.531, "failures": ["It gave no response to a field. Its gap in r²SCAN is under 0.25 eV, which is too narrow for a finite field."], "structure_from_the_learned_potential": {"cubic_cell_side_angstrom": 14.706, "positions_angstrom": {"Ge": [[0.056, 3.776, 12.523], [12.078, 6.173, 2.687], [12.266, 13.266, 10.567], [8.91, 1.716, 10.828], [6.943, 13.259, 4.101], [12.733, 6.933, 6.447], [8.633, 6.834, 12.52], [3.57, 7.111, 9.108], [1.886, 7.031, 12.327], [11.865, 2.278, 11.178], [4.966, 6.103, 2.165], [9.07, 11.505, 8.884], [2.671, 1.956, 10.215], [10.829, 8.379, 0.128], [6.971, 8.611, 10.612], [12.413, 10.174, 8.347], [10.491, 9.55, 11.67], [8.537, 5.845, 1.223], [5.1, 6.985, 5.828], [12.926, 3.353, 6.512], [4.521, 4.874, 8.793], [0.104, 0.223, 5.802], [4.051, 11.608, 11.906], [5.782, 9.724, 3.472], [0.242, 10.375, 11.021], [2.281, 13.393, 8.876]], "Se": [[11.033, 10.499, 13.878], [13.593, 3.717, 10.444], [4.596, 8.452, 10.776], [8.798, 8.189, 1.358], [10.96, 6.809, 13.005], [10.156, 9.649, 7.883], [4.837, 1.061, 10.669], [1.526, 9.36, 12.81], [8.299, 6.694, 10.171], [7.02, 5.044, 2.828], [13.836, 1.415, 7.601], [10.615, 4.699, 1.494], [12.112, 2.732, 4.411], [14.175, 4.987, 2.721], [3.449, 8.238, 7.037], [6.233, 5.376, 7.193], [14.127, 12.315, 11.99], [11.055, 6.577, 4.79], [6.138, 11.909, 13.302], [13.019, 9.039, 10.403], [3.785, 4.822, 0.489], [1.404, 6.765, 9.99], [2.362, 3.205, 12.219], [4.195, 11.055, 4.575], [12.743, 12.494, 8.286], [12.64, 8.201, 1.58], [6.906, 8.278, 5.026], [3.745, 5.885, 4.213], [7.667, 9.006, 12.857], [7.499, 5.236, 13.853], [0.015, 5.997, 13.372], [11.422, 6.575, 8.382], [10.019, 3.417, 12.115], [13.665, 9.142, 6.591], [10.029, 12.031, 11.017], [1.079, 0.183, 10.286], [2.847, 3.262, 8.175], [6.918, 10.499, 9.22], [4.029, 6.431, 13.217], [10.761, 1.028, 9.434]], "Te": [[9.421, 14.234, 4.611], [14.701, 12.377, 5.239], [1.659, 10.842, 8.863], [12.396, 11.81, 3.849], [8.783, 2.175, 5.196], [0.917, 8.593, 3.895], [5.752, 4.051, 10.926], [4.728, 13.316, 9.833], [7.499, 2.944, 9.04], [6.073, 12.142, 6.26], [9.783, 14.454, 1.704], [14.337, 1.348, 3.524], [1.664, 10.621, 2.17], [7.885, 14.408, 12.202], [8.576, 2.018, 0.882], [0.002, 5.272, 6.535], [12.981, 12.954, 1.453], [6.474, 1.293, 13.938], [3.414, 3.009, 2.788], [4.66, 12.448, 0.601], [2.542, 1.374, 0.785], [6.085, 1.701, 5.67], [5.46, 0.575, 3.261], [14.363, 10.833, 0.347], [12.676, 0.521, 12.896], [1.754, 14.177, 2.581], [8.33, 13.678, 7.733], [1.058, 6.758, 1.851], [10.881, 4.104, 8.017], [4.897, 8.536, 1.305], [7.558, 11.362, 2.413], [13.478, 2.67, 14.493], [2.629, 13.21, 13.557], [2.618, 14.314, 6.423]]}}, "structure_relaxed_by_dft": {"cubic_cell_side_angstrom": 14.752, "positions_angstrom": {"Ge": [[0.06, 3.932, 12.522], [12.07, 6.22, 2.619], [12.502, 13.407, 10.546], [8.955, 1.788, 10.995], [6.964, 13.181, 4.111], [12.758, 6.971, 6.399], [8.606, 6.897, 12.56], [3.556, 7.182, 9.11], [1.937, 7.155, 12.277], [11.962, 2.27, 11.258], [5.032, 6.056, 2.108], [9.247, 11.654, 8.959], [2.646, 1.997, 10.293], [10.908, 8.417, 0.068], [6.94, 8.763, 10.707], [12.501, 10.191, 8.366], [10.53, 9.662, 11.663], [8.592, 5.864, 1.184], [5.021, 6.863, 5.8], [12.978, 3.33, 6.602], [4.469, 4.927, 8.893], [0.107, 0.142, 5.92], [4.095, 11.716, 12.002], [5.747, 9.672, 3.504], [0.252, 10.414, 11.06], [2.292, 13.477, 8.966]], "Se": [[11.055, 10.559, 13.882], [13.63, 3.774, 10.457], [4.558, 8.928, 10.413], [8.902, 8.21, 1.358], [10.965, 6.868, 12.98], [10.219, 9.76, 7.901], [4.833, 1.148, 10.744], [1.493, 9.444, 12.862], [8.15, 6.776, 10.215], [7.092, 5.08, 2.822], [13.915, 1.405, 7.719], [10.63, 4.69, 1.472], [12.162, 2.622, 4.515], [14.054, 4.886, 2.752], [3.167, 7.921, 6.885], [6.159, 5.328, 7.238], [14.249, 12.37, 12.041], [11.072, 6.751, 4.724], [6.168, 11.945, 13.368], [13.042, 9.09, 10.472], [3.927, 4.79, 0.374], [1.358, 6.972, 9.96], [2.357, 3.287, 12.279], [4.235, 11.11, 4.584], [12.879, 12.515, 8.295], [12.79, 8.17, 1.439], [6.826, 8.235, 5.099], [3.791, 5.685, 4.131], [7.615, 9.028, 12.985], [7.52, 5.255, 13.884], [0.024, 6.168, 13.316], [11.527, 6.586, 8.385], [10.151, 3.401, 12.302], [13.764, 9.145, 6.617], [10.269, 12.198, 11.06], [1.104, 0.175, 10.46], [2.772, 3.34, 8.278], [7.086, 10.76, 9.448], [4.079, 6.589, 13.005], [10.76, 1.034, 9.565]], "Te": [[9.459, 14.232, 4.539], [0.131, 12.367, 5.195], [1.684, 10.915, 8.907], [12.454, 11.679, 4.079], [8.784, 2.122, 5.065], [0.986, 8.364, 3.941], [5.718, 4.074, 11.021], [4.763, 13.403, 9.898], [7.563, 3.002, 9.199], [6.15, 12.109, 6.312], [9.744, 14.532, 1.603], [14.445, 1.394, 3.685], [1.578, 10.5, 2.28], [7.922, 14.529, 12.317], [8.417, 2.067, 0.996], [14.721, 5.278, 6.494], [12.748, 12.92, 1.678], [6.388, 1.315, 14.008], [3.461, 2.954, 2.361], [4.701, 12.277, 0.695], [2.23, 1.203, 0.622], [6.08, 1.663, 5.494], [5.528, 0.377, 3.148], [14.363, 10.965, 0.466], [13.008, 0.599, 12.957], [1.731, 14.142, 2.614], [8.383, 13.725, 7.708], [1.127, 6.447, 1.958], [10.885, 4.155, 8.006], [4.871, 8.505, 1.307], [7.561, 11.272, 2.413], [13.515, 2.844, 14.508], [2.678, 13.236, 13.748], [2.67, 14.418, 6.546]]}}, "run_times": ["melt and quench on a learned NEP in LAMMPS, and an anneal on PET-MAD-S 1.6, 6 runs (100 atoms): 997 to 1,042 s each on 4 vCPUs (AMD EPYC).", "r²SCAN+rVV10 relaxation in VASP, 6 runs (100 atoms): 458 to 2,011 s each on 16 vCPUs (AMD EPYC, Intel Xeon).", "r²SCAN response to a field in VASP, with no result, 2 runs: 110 to 117 s each on 16 vCPUs (AMD EPYC).", "r²SCAN+rVV10 elastic constants in VASP, 6 runs (100 atoms): 1,005 to 2,499 s each on 16 vCPUs (AMD EPYC, Intel Xeon).", "HSE06 levels in VASP, 4 runs (100 atoms): 182 to 237 s each on 16 vCPUs (AMD EPYC, Intel Xeon).", "r²SCAN optical spectrum in VASP, 4 runs (100 atoms): 542 to 1,218 s each on 16 vCPUs (AMD EPYC, Intel Xeon).", "r²SCAN response to a field in VASP, 2 runs (100 atoms): 2,637 to 2,933 s each on 16 vCPUs (AMD EPYC, Intel Xeon).", "r²SCAN+rVV10 force constants in VASP, 2 runs (100 atoms): 879 to 1,123 s each on 16 vCPUs (AMD EPYC)."]}